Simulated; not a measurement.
{"formula": "LiInZrBr6", "space_group": "P-31c", "property": "electric field gradients and quadrupole couplings", "method": {"name": "r²SCAN+rVV10", "program": "dft", "known_error": "In our tests on 74 crystals, 83 quadrupole couplings of various elements lay typically 10% from the measured ones, and within 25% four times in five, though small ones can be far off."}, "notes": ["The gradients are for atoms at rest. Vzz is the tensor's principal value of largest size. A coupling is the size of eQVzz/h, for the isotope's tabulated quadrupole moment Q (Stone, IAEA, INDC(NDS)-0833, 2021).", "Spin–orbit coupling is left out, which can move the gradients at and beside In. In our tests it moved some heavy elements' by next to nothing, and Bi's in Bi₂Se₃ by over half.", "The remaining notes are on the crystal's structure and ground state.", "The gap of a halide in r²SCAN+rVV10 is typically 25 to 35% too narrow, by our tests."], "structure": {"cell": {"a": 6.94, "c": 13.577}, "sites": [["Li", "2c", "1/3", "2/3", 0.25], ["In", "2b", 0, 0, 0], ["Zr", "2d", "2/3", "1/3", 0.25], ["Br", "12i", 0.0082, 0.3777, 0.6368]], "relaxed_in": "r²SCAN+rVV10", "starting_structure": "a calculated one from the Alexandria database"}, "values": {"sites": {"Li": {"Vzz_1e21_V_per_m2": 0.0}, "In": {"Vzz_1e21_V_per_m2": -0.6, "asymmetry": 0.0, "isotope": "115In", "quadrupole_coupling_size_MHz": 11.3, "highest_NQR_line_MHz": 1.88}, "Zr": {"Vzz_1e21_V_per_m2": -0.47, "asymmetry": 0.0, "isotope": "91Zr", "quadrupole_coupling_size_MHz": 2.02, "highest_NQR_line_MHz": 0.605}, "Br": {"Vzz_1e21_V_per_m2": 13.8, "asymmetry": 0.41, "Vzz_axis": "towards a neighbouring Zr", "isotope": "79Br", "quadrupole_coupling_size_MHz": 103, "highest_NQR_line_MHz": 52.8}}}, "ground_state": {"method": "r²SCAN+rVV10", "program": "dft", "energy_above_hull_meV_per_atom": 36, "magnetic_order": "none"}, "notes_on_the_results": {"notes": ["By Löwdin's projections, Br's p orbital along the axis of Vzz holds 1.70 electrons, and the two across it 1.85 each on average. These counts move charge from anions to cations, so they compare only between sites with like neighbours, and to about 0.03 electron. In our tests an imbalance of under 0.2 electron followed the gradient poorly.", "At Li, Vzz is under 0.005 in size, and is counted as zero."]}, "run_times": {"this_property": ["r²SCAN+rVV10 single point with electric field gradients (18 atoms, 75 k-points): 8 s on 16 vCPUs (Intel Xeon).", "r²SCAN+rVV10 single point (18 atoms, 75 k-points): 12 s on 16 vCPUs (Intel Xeon).", "Together these used 5.3 vCPU-minutes."]}}